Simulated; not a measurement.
{"formula": "CrGe", "space_group": "P2_13", "property": "magnetic moments under pressure", "method": {"name": "r²SCAN, from cells of slightly less and more volume with the shape and atoms relaxed, at 0 K", "program": "dft", "known_error": "In our tests of r²SCAN on three strongly magnetic metals, the net moment's fall with pressure was within 12% of the measured one in two of them, but three times too small in YFe₂, and in 29 crystals whose d ln m/d ln V was 1 or more, another meta-GGA found no magnetic order in half, and typically differed by a factor of two in the rest."}, "notes": ["r²SCAN can give V, Cr or Mn moments that are too large, or that the real metal lacks, and may then make it far too soft. In one test, on ten metals in which a third or more of the atoms were of those elements and had at least 1 μB, three bulk moduli were 24 to 43% below the measured ones, and the rest within 18%.", "The remaining notes are on the crystal's structure and ground state.", "r²SCAN puts the magnetic metals Cr, Fe and Co too low in energy beside many of their compounds, so one that has been made can seem unstable, most of all where that element is among its competing phases.", "A non-collinear magnetic order, of which none was calculated, may be lower.", "r²SCAN can give a metal moments that are too large, or that the real one lacks, and can choose the wrong order.", "r²SCAN's large moments on Cr made several metals' volumes over 5% too large in our tests."], "caution": "The crystal's structure or ground state is in some doubt; see the notes after the results.", "structure": {"cell": {"a": 4.895}, "sites": [["Cr", "4a", 0.1128, 0.1128, 0.1128], ["Ge", "4a", 0.404, 0.404, 0.404]], "relaxed_in": "r²SCAN", "starting_structure": "a calculated one from the Materials Project"}, "values": {"log_moment_slope_with_log_volume": 1.73, "hydrostatic_bulk_modulus_GPa": 74.2}, "ground_state": {"method": "r²SCAN", "program": "dft", "energy_above_hull_meV_per_atom": 69, "magnetic_order": "antiferromagnetic"}, "notes_on_the_results": {"notes": ["With 2% less and more volume (steps of 0.02 in ln V), and the shape and atoms relaxed, in the same magnetic order, the pressure changes by +1.56 and −1.41 GPa, which is a bulk modulus of 74.2 GPa.", "The integral of the spin density's size, which is 1.58 μB per atom, changes by −3.56% when squeezed and by +3.38% when stretched, so d ln m/d ln V is 1.73.", "The remaining notes are on the crystal's structure and ground state.", "In its magnetic order, a distortion strains the crystal by up to 0.4% and shifts atoms by up to 0.07 Å, which is averaged out in the structure that is given."]}, "run_times": {"this_property": ["r²SCAN relaxation in a fixed cell, 6 runs (8 atoms, 686 k-points, spin-polarised): from 76 s (2 steps) to 3.2 min (3 steps) on 16 vCPUs, summing to 12 min."]}}